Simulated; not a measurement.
{"formula": "Ba2MgSi2O7", "space_group": "C2/c", "property": "point defect", "of": {"defect": "Ba vacancy"}, "method": {"name": "HSE06 supercell at one k-point, with the atoms held where r²SCAN left them after a search in PBEsol, and corrected for its size", "program": "VASP 6.6.1, with our DFT code for the band gap and the permittivities, and pydefect 0.10.1 for the correction", "known_error": "This sort of defect wasn't checked systematically, but donors' levels deeper than 0.1 eV were 0.3 eV from measured ones on average, and anion vacancies' 0.5 eV; it binds localised holes less deeply than our study in r²SCAN, by up to 2 eV in the widest gaps."}, "notes": ["Charges from +2 to −2 were calculated, in a supercell of 72 atoms whose images lie 9.6 Å apart. There, at one mean-value k-point, away from Γ, VASP relaxed 54 defect structures with PBEsol, and then, with r²SCAN, the best at each charge that the defect held. A relaxation stops, often at its first step in the second functional, once it is predicted to gain under 4 meV more in the first or 8 meV in the second, and that gain is counted. One that runs out of steps may have up to 50 meV left. The size correction (after Kumagai and Oba) uses a static permittivity of 7.3 to 9.7 by axis.", "At a charge of 0 or above, the vacancy's holes can bond the anions around it in many ways. So further starting structures brought those anions together, or moved one towards the empty site. The most promising new structures, if any, were also relaxed in r²SCAN, and count where it finds them clearly lower. A still lower one isn't ruled out.", "Only the nearest neighbours are listed, so longer bonds may be left out.", "The remaining notes are on the crystal's structure and ground state.", "The gap in r²SCAN is typically 20 to 30% too narrow, by our tests."], "caution": "Some of these results are doubtful; see the notes after them.", "structure": {"cell": {"a": 8.429, "b": 10.739, "c": 8.463, "beta": 110.77}, "sites": [["Ba", "8f", 0.2264, 0.0437, 0.4742], ["Mg", "4e", 0, 0.7417, 0.25], ["Si", "8f", 0.1145, 0.2835, 0.1367], ["O", "4e", 0, 0.3343, 0.25], ["O", "8f", 0.0291, 0.3523, 0.9551], ["O", "8f", 0.1105, 0.1337, 0.132], ["O", "8f", 0.1983, 0.1567, 0.7673]], "relaxed_in": "r²SCAN", "starting_structure": "a calculated one from the Materials Project"}, "values": {"host_band_gap_eV": 6.25, "stable_charges": [0, -2], "further_charges_may_be_stable": true, "transition_levels": [{"charges": "0/-2", "above_valence_band_eV": 1.34, "below_conduction_band_eV": 4.91}]}, "ground_state": {"method": "r²SCAN", "program": "our DFT code", "energy_above_hull_meV_per_atom": 0, "magnetic_order": "none"}, "notes_on_the_results": {"notes": ["VASP then ran HSE06 on three of the defect's structures and on the perfect cell, with the atoms held. Those are the states that were stable in r²SCAN or might become so, and the hybrid hasn't tested any other charge. The valence-band top is the perfect cell's highest level, moved by r²SCAN's step from its k-point to the true top, and the gap of 6.3 eV is HSE06's by our DFT code.", "As the Fermi level rises through the gap, the defect's charge goes from 0 to −2. (0/−2) lies 1.34 eV above the valence-band top and 4.91 eV below the conduction-band bottom. It takes more than one electron at once, but there the charge −1 lies 0.06 eV higher, so near that a negative U isn't shown. No positive state was found to be stable in the gap.", "Counting from the valence-band top, the study from r²SCAN's energies, in the same gap, has (0/−1) unsettled at 0.31 eV; (−1/−2) at 2.22 eV. That study's energy at a charge of −1 isn't plain r²SCAN's, whose self-interaction tends to spread a carrier. The trapped hole's energy is taken from its orbital, as calculated in the same structure without that carrier.", "At a charge of −2, its 8 nearest O (at first 2.70 to 2.94 Å away) move by 0.1 to 0.4 Å outwards. At a charge of 0, one O atom nearby moves 1.2 Å, and then has 1 O at 1.51 Å and 1 Si at 1.73 Å, while 3 other O atoms move 0.6 to 0.9 Å.", "At a charge of 0, HSE06 leaves a force of 0.8 eV/Å, net of any in the perfect cell, on an atom, so that state might gain up to some tenths of an eV by relaxing. With self-interaction taken out, the study in r²SCAN traps a hole 2.22 eV from the valence-band top, at a charge of −1. Methods can differ by half an eV or more on such a carrier, even on one structure.", "The study in r²SCAN has these doubts, which the hybrid hasn't tested. With the Fermi level at the valence-band top, Mg on Ba's site and a distant vacancy of Mg together cost 2.0 eV less, so there this vacancy may turn into such a pair.", "HSE06 often makes so wide a gap too narrow, by a few tenths of an eV or, in the widest, by over 2 eV, so levels may lie further from one edge or both than is given, and one just inside the true gap may be missed.", "Another form of this crystal is 1 meV per atom lower, so this one may be unstable to a distortion that this supercell can't hold."]}, "run_times": {"this_property": ["Our DFT code, r²SCAN single point (24 atoms, 30 k-points): 12 s on 4 vCPUs (AMD EPYC).", "Our DFT code, HSE06 single point with band energies (24 atoms, 18 k-points, bands at 1 k-point): 72 s on 16 vCPUs (AMD EPYC).", "Our DFT code, r²SCAN single point with band energies (24 atoms, 63 k-points, bands at 4 k-points): 9 s on 16 vCPUs (AMD EPYC).", "Our DFT code, r²SCAN DFPT Γ-point phonons, permittivity and Born charges with their ground state (24 atoms, 30 k-points, further k-points of its own for the field's response): 49 s on 16 vCPUs (AMD EPYC).", "pydefect, finite-size charge corrections, 48 runs: 1 to 6 s each on 4 vCPUs, summing to 1.9 min.", "Its runs, timed or not, include those on the perfect crystal, and the semilocal search for the defect's structures."]}}